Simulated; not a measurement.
{"formula": "LiRh(CO3)2", "space_group": "R-3", "property": "spin–orbit splittings at the band edges", "method": {"name": "r²SCAN with spin–orbit coupling", "program": "dft", "known_error": "In our tests on 11 semiconductors with no atom heavier than tellurium, r²SCAN's split-off energies were typically 5% under the measured ones (in Carrier and Wei, arXiv:cond-mat/0403409), while its gaps are usually too narrow, and its spin splittings have had only one test against measurement (Sakano et al., arXiv:1205.3005)."}, "notes": ["The bands, and so the gap, were made self-consistent with spin–orbit coupling, with no atom moved.", "The crystal has an inversion, which with time reversal keeps every level twofold, so no band's spins are split.", "Coordinates of k are in the reciprocal axes of the conventional cell.", "The remaining notes are on the crystal's structure and ground state.", "In our tests on compounds of Rh, Ir, Pd, Pt or Au with oxygen or a halogen, the gap in r²SCAN was typically 30 to 50% narrower than HSE06's, which may itself be too wide."], "values": {"r²SCAN_gap_without_the_coupling_eV": 2.37, "r²SCAN_gap_with_the_coupling_eV": 2.37, "valence_top_at": "near k = (0.48, −0.09, 0.6)", "conduction_bottom_at": "near k = (0.08, 0.32, 0.41)", "valence_spin_splitting_meV": 0, "valence_spin_splitting_coefficient_α_eV_Å": 0, "conduction_spin_splitting_meV": 0, "conduction_spin_splitting_coefficient_α_eV_Å": 0}, "structure": {"cell": {"a": 4.615, "c": 14.831}, "sites": [["Li", "3a", 0, 0, 0], ["Rh", "3b", 0, 0, 0.5], ["C", "6c", 0, 0, 0.2447], ["O", "18f", 0.0023, 0.2794, 0.2459]], "relaxed_in": "r²SCAN", "starting_structure": "a calculated one, made by putting other elements into a structure from the Materials Project or the Crystallography Open Database and relaxing it with the learned potential PET-OMat"}, "ground_state": {"method": "r²SCAN", "program": "dft", "energy_above_hull_meV_per_atom": 0, "magnetic_order": "none"}, "notes_on_the_results": {"notes": ["Without the coupling, neither edge is a threefold level that lies clear of the other bands, so no split-off energy is given."]}, "run_times": {"this_property": ["r²SCAN+SOC single point with band energies (10 atoms, 100 k-points, with a search for the band edges over many further k-points): 7 s on 16 vCPUs (Intel Xeon)."]}}